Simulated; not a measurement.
{"formula": "SnB2O3F2", "space_group": "P31m", "property": "effective masses", "method": {"name": "r²SCAN without spin–orbit coupling or phonons, as the bare bands' conductivity masses, averaged over each edge's carriers at 300 K", "program": "The DFT code and BoltzTraP2 26.3.1", "known_error": "In our tests against HSE06 with spin–orbit coupling, r²SCAN's mean masses were 8% off for the electrons of 12 semiconductors and 13% off for the holes of nine, which were mostly too light."}, "notes": ["A carrier's mass is the harmonic mean over directions.", "The distance to the next band is the least at one k-point, among the states within 0.1 eV of the edge.", "Spin–orbit coupling on its heavy atoms can change the masses markedly.", "Coordinates of k are in the reciprocal axes of the conventional cell.", "The remaining notes are on the crystal's structure and ground state.", "The gap in r²SCAN is typically 20 to 30% too narrow, by our tests."], "structure": {"cell": {"a": 4.509, "c": 4.78}, "sites": [["Sn", "1a", 0, 0, 0], ["B", "2b", "1/3", "2/3", 0.3987], ["O", "3c", 0.3941, 0, 0.2948], ["F", "2b", "1/3", "2/3", 0.6945]], "relaxed_in": "r²SCAN", "starting_structure": "a calculated one from the Open Quantum Materials Database"}, "values": {"electron_mass_mₑ": 1.2, "electron_masses_by_direction_mₑ": {"in the ab plane": 1.3, "along c": 1.1}, "electron_density_of_states_mass_mₑ": 2.5, "effective_density_of_conduction_states_at_300_K_per_cm3": 9.9e+19, "conduction_bottom_at": "M", "distance_to_the_next_conduction_band_eV": 1.14, "hole_mass_mₑ": 1.7, "hole_masses_by_direction_mₑ": {"in the ab plane": 2.6, "along c": 1.0}, "hole_density_of_states_mass_mₑ": 2.9, "effective_density_of_valence_states_at_300_K_per_cm3": 1.2e+20, "valence_top_at": "near k = (0.67, −0.33, 0.15)", "distance_to_the_next_valence_band_eV": 1.59}, "ground_state": {"method": "r²SCAN", "program": "dft", "energy_above_hull_meV_per_atom": 0, "magnetic_order": "none"}, "run_times": {"this_property": ["r²SCAN single point with band energies, 5 runs (8 atoms, 5×5×5 k-mesh): from 5 s (bands at 88 k-points) to 11 s (bands at 320 k-points) on 4 vCPUs, summing to 46 s.", "BoltzTraP2, band interpolation and Boltzmann transport (8 atoms, 2 bands, 433 irreducible k-points): 7 s on 4 vCPUs (Intel Xeon).", "Together these used 3.5 vCPU-minutes."]}}